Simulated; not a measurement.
{"formula": "MnCu3", "space_group": "I4/mmm", "property": "Bader charges", "method": {"name": "r²SCAN, with Bader's analysis of the density", "program": "our DFT code", "known_error": "In our tests on over 100 crystals, our DFT code's and VASP's mean charges of an element differed by 0.01 e in the median, and by about 0.3 e at most, in perchlorates, where our DFT code's match a calculation with all the electrons."}, "notes": ["A Bader charge is not an oxidation state: in a salt it's usually smaller, and in an alloy it also counts how the atoms share the space.", "Our own script averages the atoms' charges, and gives any maximum of the density on a bond between two like atoms of a non-metal or metalloid to those atoms.", "Electrons between the atoms, as in an electride, count as an atom's unless the density has a maximum there.", "The remaining notes are on the crystal's structure and ground state.", "r²SCAN can give a metal moments that are too large, or that the real one lacks, and can choose the wrong order."], "values": {"mean_charges_e": {"Mn": 0.68, "Cu": -0.23}, "mean_basin_volumes_Å3": {"Mn": 11.2, "Cu": 12.6}}, "structure": {"cell": {"a": 3.641, "c": 7.394}, "sites": [["Mn", "2a", 0, 0, 0], ["Cu", "2b", 0, 0, 0.5], ["Cu", "4d", 0, 0.5, 0.25]], "relaxed_in": "r²SCAN", "starting_structure": "a calculated one from the Alexandria database"}, "ground_state": {"method": "r²SCAN", "program": "our DFT code", "energy_above_hull_meV_per_atom": 12, "magnetic_order": "ferromagnetic"}, "run_times": {"this_property": ["Our DFT code, r²SCAN single point with Bader charges (4 atoms, 4,500 k-points, spin-polarised): 78 s on 4 vCPUs (AMD EPYC)."]}}